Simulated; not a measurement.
{"formula": "Ba4Mn3CmO12", "space_group": "C2/m", "property": "magnetic ordering temperature, exchange couplings and magnons", "method": {"name": "r²SCAN+U (U = 1.7 eV on Mn) fit to collinear orders' energies, with a classical Monte Carlo", "program": "The DFT code and UppASD 6.0.2", "known_error": "On oxides and fluorides with a U it was mostly too low, and came within a quarter of the measured ordering temperature for 7 of 9 in our first test but only 1 of 11 in a second, where it gave 0.1 to 2 times the measured one, and it was far too high for a ferromagnetic iodide."}, "notes": ["These values belong to the calculated collinear order, which may well not be the real one, and another order would have others.", "The couplings are from the energies of collinear orders, with the relaxed crystal held. 22 runs were made, in cells of up to 80 atoms. The k-meshes have 16 to 32 points.", "The Curie–Weiss temperature is much rougher than an ordering temperature, and can have the wrong sign where couplings compete.", "With a U the couplings and magnons may still be too strong. Classical spins order too low, which can hide that in the temperature.", "An element's sites are numbered as they come in the structure.", "The remaining notes are on the crystal's structure and ground state.", "Nearly all the compounds of Cm from which the hull is built are copies of like elements' compounds, so a missing competing phase is likelier than usual.", "In our tests on oxides, the gap in r²SCAN with a U missed measured ones by 0.5 eV on average, and was about as often too wide as too narrow.", "r²SCAN+U can choose the wrong magnetic order, or give one to a crystal that really has none."], "caution": "The crystal's structure or ground state is in some doubt; see the notes after the results.", "structure": {"cell": {"a": 10.034, "b": 5.837, "c": 10.109, "beta": 109.38}, "sites": [["Ba", "4i", 0.2125, 0, 0.6523], ["Ba", "4i", 0.3725, 0, 0.107], ["Mn", "2a", 0, 0, 0], ["Mn", "4i", 0.0938, 0, 0.262], ["Cm", "2d", 0, 0.5, 0.5], ["O", "4i", 0.0976, 0, 0.867], ["O", "4i", 0.2928, 0, 0.3547], ["O", "8j", 0.0595, 0.2315, 0.3727], ["O", "8j", 0.1179, 0.2191, 0.1232]], "relaxed_in": "r²SCAN+U (U = 1.7 eV on Mn)", "starting_structure": "a guess, made by putting other elements into another crystal's structure, with its cell estimated from like compounds, by learned potentials and a fit to DFT's volumes"}, "values": {"neel_temperature_K": null}, "ground_state": {"method": "r²SCAN+U", "program": "dft", "energy_above_hull_meV_per_atom": 0, "magnetic_order": "antiferromagnetic", "kind_of_order_is_decided_in_this_method": false}, "notes_on_the_results": {"notes": ["Because of the f moments of Cm, none of the figures below is given as a value.", "They are fitted to E = −Σ J e·e over pairs of unit vectors, so a positive J favours parallel spins. There are 16 couplings, out to 6.3 Å, which take in those of longer bonds. Of the couplings, 4 are too small to tell from none, and taken as none. The fit misses the energies by 0.11 meV per spin, where those energies span 39 meV per spin. The spins are Mn1 3.0, Mn2 3.0 and Cm 6.0 μB, by the orders' net moments. Spin–orbit coupling is left out, and the functional describes the f moments of Cm badly, so what follows may be far from the truth. One of the orders lies 1.2 meV per spin below the calculated order.", "The chief couplings in meV, each with the first atom's number of such neighbours and how their spins lie: Mn1–Mn2 −20.6 (2 at 2.50 Å, opposed), −0.13 (4 at 6.27 Å, parallel); Mn2–Cm +5.1 (1 at 3.99 Å, opposed), +6.7 (2 at 4.09 Å, parallel); Mn2–Mn2 −1.5 (1 at 5.00 Å, parallel), −0.27 (2 at 5.61 Å, opposed), −2.1 (1 at 5.72 Å, parallel), −1.3 (4 at 5.80 Å, opposed), −0.7 (2 at 5.84 Å, parallel); Mn1–Mn1 −0.30 (4 at 5.80 Å, opposed); Cm–Cm +0.7 (4 at 5.80 Å, opposed); Mn1–Cm +1.8 (2 at 5.82 Å, parallel).", "All of one atom's couplings add up to: Mn1 +45.5, Mn2 +29.3, Cm +17.3 meV. In such a sum each counts as positive where it favours this order. In the model, parallel spins lie 18 meV per spin above this order, with the structure held.", "Cooled in UppASD, the model ends in a spiral or canted state, 1.2 meV per spin below this order. That gain is 7.1% of the cooled state's energy. In that state the Mn2–Cm pairs at 3.99 Å that are opposed in this order have a mean cosine of +0.86, and the Mn2–Mn2 pairs at 5.80 Å that are opposed in this order have a mean cosine of +0.78.", "In a classical Monte Carlo (UppASD) the cooled state orders at 52 K, against 128 K in mean field. That state isn't the collinear order that was calculated. The Curie–Weiss temperature is +37 K for these classical spins.", "With the same couplings, quantum spins that all had one S would have mean-field and Curie–Weiss temperatures (S + 1)/S times as large as these classical ones. But the model's moments differ in size, and if the real spins do too, no such factor holds.", "The remaining notes are on the crystal's structure and ground state.", "The crystal's relaxation began in space group R-3m with 20 atoms in the primitive cell, and didn't keep that symmetry.", "The magnetic order is undecided, since the order that was lowest in rougher runs has no final run on this structure.", "The pattern of the opposed spins is in doubt, since the order that was lowest in rougher runs seems to lack a change of structure by which the ground state gained.", "The ground state's band edges weren't searched for again with spin–orbit coupling, so its gap with that may be too wide."]}, "run_times": {"this_property": ["r²SCAN+U single point, 22 runs (spin-polarised): from 58 s (40 atoms, 32 k-points) to 9.0 min (80 atoms, 24 k-points) on 16 vCPUs (Intel Xeon), summing to 69 min.", "UppASD, classical Heisenberg Monte Carlo temperature scan with the model's ground state (8 spins and 56 couplings per cell, supercells of some thousands of spins): 34 s on 16 vCPUs (AMD EPYC).", "Together these used 18 vCPU-hours."]}}